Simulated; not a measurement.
{"formula": "TmZrSb", "space_group": "I4/mmm", "property": "plasma frequency and Fermi velocity", "method": {"name": "r²SCAN", "program": "Our DFT code and BoltzTraP2 26.3.1", "known_error": "In our tests on 28 metals, its plasma frequencies missed the measured ones by 13% in the median and were mostly too high, most of all in the magnets Fe and FeSn, at 1.7 and 2.6 times the measured."}, "notes": ["BoltzTraP2 interpolated the bands from 918 irreducible k-points. The sums over the Fermi surface are at 300 K, without spin–orbit coupling. The plasma frequency is Drude's, unscreened. All electrons are taken to have one mean free path λ, which isn't calculated. Correlations that make electrons heavier are left out.", "These are the figures of the magnetic order that is given, and can change much with that order.", "The remaining notes are on the crystal's structure and ground state.", "Tm is calculated as trivalent, with its 4f electrons held in the core, so their moment and levels are left out. Its PAW file is pslibrary's, regenerated with an added f projector that was set by agreement with VASP.", "The ground state's values with spin–orbit coupling are our DFT code's without it, plus the changes that VASP finds in r²SCAN, since our DFT code can't add it with our PAW files that hold 4f electrons in the core."], "caution": "The crystal's structure or ground state is in some doubt; see the notes after the results.", "structure": {"cell": {"a": 4.247, "c": 16.414}, "sites": [["Tm", "4e", 0, 0, 0.1758], ["Zr", "4c", 0, 0.5, 0], ["Sb", "4e", 0, 0, 0.3648]], "relaxed_in": "r²SCAN", "starting_structure": "a calculated one from the Materials Project"}, "values": {"plasma_frequency_eV": 3.4, "rms_fermi_velocity_1e5_m_per_s": 3.36, "resistivity_times_mean_free_path_1e-16_ohm_m2": 16.0, "lowest_plasma_frequency_eV": 2.76, "highest_plasma_frequency_eV": 3.68, "resistivity_times_mean_free_path_along_best_axis_1e-16_ohm_m2": 13.8, "resistivity_times_mean_free_path_along_worst_axis_1e-16_ohm_m2": 23.4, "spin_polarisation_of_current_percent": 10}, "ground_state": {"method": "r²SCAN", "program": "our DFT code", "energy_above_hull_meV_per_atom": 0, "magnetic_order_without_4f_moments": "ferromagnetic", "kind_of_order_is_decided_in_this_method": false}, "notes_on_the_results": {"notes": ["The plasma frequency is 3.68 eV in the ab plane and 2.76 along c, with a root mean square of 3.40.", "The resistivity times λ is 13.8 × 10⁻¹⁶ Ω m² in the ab plane and 23.4 along c, with a harmonic mean of 16.0.", "The mean plasma frequency is 2.52 eV for the majority spin and 2.29 eV for the minority spin, which add in squares. In these sums the two spins have 0.39 and 0.58 states per eV and atom, with root-mean-square velocities of 3.92 and 2.93 × 10⁵ m/s. With one relaxation time, the current's spin polarisation is 10%, in favour of the majority spin.", "The remaining notes are on the crystal's structure and ground state.", "The magnetic order is undecided, since the lowest states are too close to rank with confidence. DFT often gives a metal weak moments, outside its 4f shells, that the real one lacks, so this one's may not be real."]}, "run_times": {"this_property": ["Our DFT code, r²SCAN single point with band energies (6 atoms, 576 k-points, bands at 60 k-points, spin-polarised): 48 s on 4 vCPUs (AMD EPYC).", "Our DFT code, r²SCAN single point with band energies, 6 runs (6 atoms, 576 k-points, spin-polarised): from 15 s (bands at 157 k-points) to 51 s (bands at 918 k-points) on 16 vCPUs (AMD EPYC), summing to 2.8 min.", "BoltzTraP2, band interpolation and Boltzmann transport, 4 runs (6 atoms): from 5 s (9 bands, 60 irreducible k-points) to 7 s (10 bands, 918 irreducible k-points) on 4 vCPUs (AMD EPYC), summing to 22 s.", "Together these used 50 vCPU-minutes."]}}